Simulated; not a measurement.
{"formula": "MgTe2", "space_group": "Pa-3", "property": "point defect", "of": {"defect": "As on Te's site"}, "method": {"name": "HSE06 supercell at one k-point, with the atoms held where r²SCAN+rVV10 left them after a search in PBEsol, and corrected for its size", "program": "VASP 6.6.1, with our DFT code for the band gap and the permittivities, and pydefect 0.10.1 for the correction", "known_error": "Only two deep acceptors' levels were checked, which were 0.06 and 0.13 eV deeper than measured."}, "notes": ["Charges from +1 to −1 were calculated, in a supercell of 48 atoms whose images lie 12.2 Å apart. There, at one mean-value k-point, away from Γ, VASP relaxed six defect structures with PBEsol, and then, with r²SCAN+rVV10, the best at each charge that the defect held. A relaxation stops, often at its first step in the second functional, once it is predicted to gain under 4 meV more in the first or 8 meV in the second, and that gain is counted. One that runs out of steps may have up to 50 meV left. The size correction (after Kumagai and Oba) uses a static permittivity of 12.5.", "Only the nearest neighbours are listed, so longer bonds may be left out.", "The remaining notes are on the crystal's structure and ground state.", "The gap in r²SCAN+rVV10 is typically 20 to 30% too narrow, by our tests."], "caution": "Some of these results are doubtful; see the notes after them.", "values": {"host_band_gap_eV": 1.82, "stable_charges": [0, -1], "transition_levels": [{"charges": "0/-1", "above_valence_band_eV": null, "below_conduction_band_eV": null}]}, "structure": {"cell": {"a": 7.044}, "sites": [["Mg", "4a", 0, 0, 0], ["Te", "8c", 0.3868, 0.3868, 0.3868]], "relaxed_in": "r²SCAN+rVV10", "starting_structure": "a measured one from the Crystallography Open Database"}, "ground_state": {"method": "r²SCAN+rVV10", "program": "our DFT code", "energy_above_hull_meV_per_atom": 0, "magnetic_order": "none"}, "notes_on_the_results": {"notes": ["VASP then ran HSE06 on two of the defect's structures and on the perfect cell, with the atoms held. Those are the states that were stable in r²SCAN or might become so, and the hybrid hasn't tested any other charge. The valence-band top is the perfect cell's highest level, moved by r²SCAN's step from its k-point to the true top, and the gap of 1.8 eV is HSE06's by our DFT code. These values leave out spin–orbit coupling, which narrows the ground state's gap by 0.07 eV.", "A carrier is widely spread in the hybrid. In so small a cell its exchange with itself and the size correction then make its level too deep, so that isn't settled. In our tests such acceptors came out 0.15 to 0.35 eV deeper than measured.", "As the Fermi level rises through the gap, the defect's charge goes from 0 to −1. (0/−1) isn't settled, and came out 0.40 eV above the valence-band top and 1.42 eV below the conduction-band bottom. No positive state was found to be stable in the gap.", "Counting from the valence-band top, the study from r²SCAN+rVV10's energies, in the same gap, has (0/−1) shallow, about 0.049 eV from the valence-band top by a hydrogen-like model.", "At a charge of −1, it has 1 Te at 2.62 Å and 3 Mg at 2.69 Å, where Te had 1 Te at 2.76 Å and 3 Mg at 2.95 Å. At a charge of 0, with one unpaired electron, it has 1 Te at 2.60 Å and 3 Mg at 2.70 to 2.73 Å, where Te had 1 Te at 2.76 Å and 3 Mg at 2.95 Å.", "At a charge of 0 a carrier has a wide orbital, which in so small a cell gains up to 0.09 eV too much by exchange with itself, so it may be bound that much less."]}, "run_times": {"this_property": ["Our DFT code, r²SCAN single point, 2 runs (12 atoms): 5 s (32 k-points) and 13 s (108 k-points) on 4 vCPUs.", "Our DFT code, r²SCAN single point with band energies, 3 runs (12 atoms): from 7 s (32 k-points, bands at 9 k-points) to 11 s (32 k-points, bands at 33 k-points) on 4 vCPUs, summing to 26 s.", "Our DFT code, HSE06 single point with band energies (12 atoms, 54 k-points, bands at 1 k-point): 61 s on 16 vCPUs (AMD EPYC).", "Our DFT code, r²SCAN DFPT Γ-point phonons, permittivity and Born charges with their ground state (12 atoms, 5×5×5 k-mesh, further k-points of its own for the field's response): 54 s on 16 vCPUs (AMD EPYC).", "pydefect, finite-size charge corrections, 6 runs: 2 to 3 s each on 4 vCPUs (AMD EPYC), summing to 16 s.", "Its runs, timed or not, include those on the perfect crystal, and the semilocal search for the defect's structures."]}}